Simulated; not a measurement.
{"formula": "Cu2O3", "space_group": "Fdd2", "property": "Raman spectrum", "method": {"name": "harmonic modes at Γ, from force constants, Born charges and Raman tensors by perturbation theory in r²SCAN, with Placzek's formula for a powder's areas at 532 nm and 300 K, off resonance", "program": "The DFT code, with our own scripts for the modes, their symmetries and their areas", "known_error": "In our tests on 40 insulators, half of 110 measured Raman lines were met within 1.4%, and nine in ten within 7%."}, "notes": ["Strongest means of largest area. Widths aren't calculated, and a narrow line may stand taller.", "Only a few kinds of bond are examined in naming a mode's motion, so it may also stretch others.", "Copper's filled 3d levels lie too high in r²SCAN, which often makes the gap far too narrow, so the electrons' response may be several times too large.", "Stability away from Γ wasn't calculated."], "caution": "Some of these results are doubtful; see the notes after them.", "structure": {"cell": {"a": 9.577, "b": 11.875, "c": 3.446}, "sites": [["Cu", "16b", 0.1165, 0.2031, 0], ["O", "8a", 0, 0, 0.0763], ["O", "16b", 0.018, 0.3318, 0.1223]], "relaxed_in": "r²SCAN", "starting_structure": "a calculated one from the Alexandria database"}, "values": {"lines_allowed_by_symmetry": 27, "strongest_line_cm-1": null, "strongest_line_percent_of_area": null, "strongest_line_efficiency_1e-9_per_cm_per_sr": null, "total_efficiency_1e-9_per_cm_per_sr": null, "lines": [{"frequency_cm-1": 155, "symmetry": "B2", "area_percent_of_strongest": null, "kinetic_energy_and_motion": "Cu 93%"}, {"frequency_cm-1": 156, "symmetry": "A2", "area_percent_of_strongest": null, "kinetic_energy_and_motion": "Cu 92%"}, {"frequency_cm-1": 183, "symmetry": "B1", "area_percent_of_strongest": null, "kinetic_energy_and_motion": "Cu 94%"}, {"frequency_cm-1": 209, "symmetry": "B2", "area_percent_of_strongest": null, "kinetic_energy_and_motion": "Cu 69%, O 31%"}, {"frequency_cm-1": 218, "symmetry": "A1", "area_percent_of_strongest": null, "kinetic_energy_and_motion": "Cu 92%"}, {"frequency_cm-1": 231, "symmetry": "B1", "area_percent_of_strongest": null, "kinetic_energy_and_motion": "O 71%, Cu 29%"}, {"frequency_cm-1": 273, "symmetry": "A1", "area_percent_of_strongest": null, "kinetic_energy_and_motion": "Cu 85%, O 15%"}, {"frequency_cm-1": 283, "symmetry": "A2", "area_percent_of_strongest": null, "kinetic_energy_and_motion": "Cu 55%, O 45%"}, {"frequency_cm-1": 307, "symmetry": "B2", "area_percent_of_strongest": null, "kinetic_energy_and_motion": "O 80%, Cu 20%"}, {"frequency_cm-1": 308, "symmetry": "A2", "area_percent_of_strongest": null, "kinetic_energy_and_motion": "Cu 65%, O 35%"}, {"frequency_cm-1": 347, "symmetry": "B1", "area_percent_of_strongest": null, "kinetic_energy_and_motion": "O 60%, Cu 40%"}, {"frequency_cm-1": 368, "symmetry": "A2", "area_percent_of_strongest": null, "kinetic_energy_and_motion": "O 56%, Cu 44%"}, {"frequency_cm-1": 393, "symmetry": "A1", "area_percent_of_strongest": null, "kinetic_energy_and_motion": "O 91%"}, {"frequency_cm-1": 420, "symmetry": "B1", "area_percent_of_strongest": null, "kinetic_energy_and_motion": "O 75%, Cu 25%"}, {"frequency_cm-1": 426, "symmetry": "B2", "area_percent_of_strongest": null, "kinetic_energy_and_motion": "O 99%"}, {"frequency_cm-1": 511, "symmetry": "A1", "area_percent_of_strongest": null, "kinetic_energy_and_motion": "O 99%; stretches Cu–O"}, {"frequency_cm-1": 545, "symmetry": "B1", "area_percent_of_strongest": null, "kinetic_energy_and_motion": "O 98%; stretches Cu–O"}, {"frequency_cm-1": 578, "symmetry": "A2", "area_percent_of_strongest": null, "kinetic_energy_and_motion": "O 75%, Cu 25%; stretches Cu–O"}, {"frequency_cm-1": 583, "symmetry": "B2", "area_percent_of_strongest": null, "kinetic_energy_and_motion": "O 91%; stretches Cu–O"}, {"frequency_cm-1": 588, "symmetry": "A1", "area_percent_of_strongest": null, "kinetic_energy_and_motion": "O 72%, Cu 28%; stretches Cu–O"}, {"frequency_cm-1": 599, "symmetry": "A2", "area_percent_of_strongest": null, "kinetic_energy_and_motion": "O 90%; stretches Cu–O"}, {"frequency_cm-1": 607, "symmetry": "B1", "area_percent_of_strongest": null, "kinetic_energy_and_motion": "O 88%; stretches Cu–O"}, {"frequency_cm-1": 615, "symmetry": "A2", "area_percent_of_strongest": null, "kinetic_energy_and_motion": "O 92%; stretches Cu–O"}, {"frequency_cm-1": 623, "symmetry": "B2", "area_percent_of_strongest": null, "kinetic_energy_and_motion": "O 79%, Cu 21%; stretches Cu–O"}, {"frequency_cm-1": 634, "symmetry": "B2", "area_percent_of_strongest": null, "kinetic_energy_and_motion": "O 86%; stretches Cu–O"}, {"frequency_cm-1": 639, "symmetry": "A1", "area_percent_of_strongest": null, "kinetic_energy_and_motion": "O 87%; stretches Cu–O"}, {"frequency_cm-1": 644, "symmetry": "B1", "area_percent_of_strongest": null, "kinetic_energy_and_motion": "O 76%, Cu 24%; stretches Cu–O"}], "optical_modes_by_where_symmetry_allows_them": {"Raman": "7A2", "Raman and infrared": "6A1 + 7B1 + 7B2"}, "mean_electronic_permittivity": 14.84}, "ground_state": {"method": "r²SCAN", "program": "dft", "energy_above_hull_meV_per_atom": 73, "magnetic_order": "none"}, "notes_on_the_results": {"notes": ["In r²SCAN the least direct gap is only 0.42 eV, under our limit of 0.7 eV, below which a response of third order depends strongly on the gap, and may not be converged. So the lines' areas are unsettled, and nothing that rests on them counts as a value.", "By the unsettled areas, the line of largest area, at 588 cm⁻¹ and of symmetry A1, has an efficiency of 30753 × 10⁻⁹ per cm and steradian, and 38% of the area of all the transverse lines. Together, they have 81609 × 10⁻⁹ per cm and steradian.", "The line at 393 cm⁻¹ is 76% as strong as the strongest, so the calculation's error could make them change places.", "In the vibration at 588 cm⁻¹, with the largest move of an atom taken as 0.1 Å, the first-order changes of length include −0.07 to +0.09 Å for Cu–O (1.79 to 1.88 Å long, and changing most at 1.79).", "For the three strongest lines by the unsettled areas, the sites with at least 15% of the kinetic energy are: O1 (47%), Cu (28%) and O2 (25%) in the A1 line at 588 cm⁻¹; O2 (89%) in the A1 line at 393 cm⁻¹; Cu (92%) in the A1 line at 218 cm⁻¹. An element's sites are numbered in the structure's order.", "With a least direct gap of only 0.42 eV in r²SCAN, the Raman strengths are rough, and in our test a gap of 1.2 eV gave ZnO the wrong strongest line. They grow fast as a gap narrows, so any error in the gap shows in them, and a laser of 2.33 eV that is near the real gap, or above it, gives other strengths, by resonance.", "Polar modes are given at their transverse frequencies, with only the Raman area that is scattered within about 15 cm⁻¹ of those. Their longitudinal and oblique waves scatter at other frequencies, up to 657 cm⁻¹, and are left out of the lines, the total and the shares.", "The remaining notes are on the crystal's structure and ground state.", "In r²SCAN, a gap as narrow as this crystal's is often half the real one, or less."]}, "run_times": {"this_property": ["r²SCAN DFPT Γ-point phonons, permittivity and Born charges with their ground state (10 atoms, 384 k-points, further k-points of its own for the field's response): 94 s on 16 vCPUs (Intel Xeon).", "r²SCAN DFPT Raman tensors and χ⁽²⁾ with their ground state (10 atoms, 7×7×7 k-mesh, 12×12×12 k-mesh for the density and further k-points of its own for the field's response): 4.3 min on 16 vCPUs (Intel Xeon).", "Together these used 94 vCPU-minutes."]}}